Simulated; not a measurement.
{"formula": "Ca2TeO5", "space_group": "C2/c", "property": "elastic stiffness", "method": {"name": "r²SCAN, from the stresses under strains of about 1% with the atoms relaxed, at 0 K", "program": "dft", "known_error": "In our tests of r²SCAN on semiconductors and insulators without moments, the bulk modulus was typically 6% from the measured one (167 crystals), and the shear modulus 4%, mostly too high (57)."}, "notes": ["The constants are the independent ones, in Voigt's notation, with x along a and y in the plane of a and b.", "The first three moduli are a polycrystal's, as Hill's means of Reuss's and Voigt's bounds, and they give the sound speeds and the Debye temperature. The hydrostatic bulk modulus is a single crystal's, in the limit of zero pressure. The minimum conductivity is Cahill's estimate of what vibrations alone would carry in the same solid fully disordered, at high temperature, and isn't the crystal's.", "An elastically stable crystal can still have unstable vibrations.", "The values leave out spin–orbit coupling.", "The remaining notes are on the crystal's structure and ground state.", "The gap in r²SCAN is typically 20 to 30% too narrow, by our tests."], "values": {"bulk_modulus_GPa": 110, "shear_modulus_GPa": 60.9, "young_modulus_GPa": 154, "poisson_ratio": 0.27, "elastically_stable": true, "elastic_constants_GPa": {"C11": 162, "C12": 73.9, "C13": 103, "C22": 174, "C23": 41.6, "C33": 232, "C44": 46.4, "C55": 91.0, "C66": 71.9, "C15": 4.3, "C25": 3.5, "C35": -21.7, "C46": 1.8}, "density_g_per_cm3": 4.67, "hydrostatic_bulk_modulus_GPa": 109, "bulk_modulus_bounds_GPa": [109, 112], "shear_modulus_bounds_GPa": [56.7, 65.2], "universal_anisotropy_index": 0.78, "bulk_over_shear_modulus": 1.81, "young_moduli_along_x_y_z_GPa": [96.9, 140, 160], "linear_compressibilities_along_x_y_z_per_TPa": [2.84, 3.98, 2.36], "longitudinal_sound_speed_km_per_s": 6.4, "transverse_sound_speed_km_per_s": 3.61, "mean_sound_speed_km_per_s": 4.02, "debye_temperature_K": 511, "minimum_lattice_thermal_conductivity_W_per_m_K": 1.4}, "structure": {"cell": {"a": 12.021, "b": 5.632, "c": 7.229, "beta": 123.25}, "sites": [["Ca", "8f", 0.1566, 0.48, 0.4923], ["Te", "4a", 0, 0, 0], ["O", "4e", 0, 0.84, 0.25], ["O", "8f", 0.0559, 0.3009, 0.1358], ["O", "8f", 0.1813, 0.0907, 0.6264]], "relaxed_in": "r²SCAN", "starting_structure": "a calculated one from the Open Quantum Materials Database"}, "ground_state": {"method": "r²SCAN", "program": "dft", "energy_above_hull_meV_per_atom": 40, "magnetic_order": "none"}, "notes_on_the_results": {"notes": ["The remaining notes are on the crystal's structure and ground state.", "Another structure of this formula, one built by analogy with a form of Ca₂UO₅, in space group P2_1/c, lies 38 meV per atom below the crystal."]}, "run_times": {"this_property": ["r²SCAN relaxation in a fixed cell for the elastic constants, 9 runs (16 atoms, 100 k-points): from 7 s (4 steps) to 19 s (5 steps) on 16 vCPUs, summing to 1.8 min."]}}